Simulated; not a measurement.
{"step": "Si3H8* → SiH3SiH2* + SiH3*", "face": "TiSi(210)", "about": "Part of a network of reactions for the thermal atomic layer deposition of TiSi on itself. The slab was cut from the crystal at rev-vdW-DF2's lattice (a = 6.520, b = 3.632, c = 4.994 Å), and is 8.2 Å thick, with its lowest 56% of atoms held and Si outermost. In rev-vdW-DF2 it had the lowest surface energy of 38 endings of 9 low-index faces that aren't polar, each in its smallest cell, at chemical potentials midway between those of the film's equilibria with its two neighbouring solids. In rev-vdW-DF2's tests of this slab with Cl, CO and an adatom, a finer k-mesh than the energies' moved an energy of adsorption by up to 0.005 eV (0.3%), a wider cell (where the site was the same) by 0.006 eV (0.4%), and more held layers by 0.03 eV (1.6%), where the percentages are of those energies' mean size.", "method": "Plane-wave PAW DFT in our DFT code. rev-vdW-DF2 made the structures and vibrations, from starts that learned potentials proposed, and r²SCAN+rVV10, optB88-vdW and RPBE are single points on those structures. optB88-vdW is close kin to rev-vdW-DF2, so their agreement shows little, and RPBE has no dispersion, so it binds large fragments too weakly. A star marks what is adsorbed. Each fragment is alone in its cell on a clean face, where a film that grows is crowded and rough. Energies are electronic, with no zero-point energy unless they say so. The slab is Ti32Si32, with its lowest 36 atoms held, in a cell of 0.97 nm² by 25 Å, with a dipole correction. Its k-mesh is 2×2 shifted for structures and 3×3 shifted for energies, which are extrapolated from a Gaussian smearing of 0.2 eV. Each energy had a search for lower electronic states. rev-vdW-DF2's also tested for a magnet, and the other methods have spin only where it found one. Wavenumbers are with the slab held still, so by the reduced mass the stretch of a bond to one of its atoms is too low, by up to about half where that atom is much the lighter. Reactants and products are each at their lowest found, and apart, from runs that aren't among those timed here. For a metal complex that any cycle doses, a whole silane, H2, O2, O3 and N2O, that is only among the forms in which it lands from the gas. Free molecules and solids were relaxed in rev-vdW-DF2 too, in cells and meshes of their own, and each method has one cutoff for them and the slab. Atoms count as bonded within 1.22 times the sum of their covalent radii plus 0.1 Å, and hollows of different stacking aren't told apart.", "search": "The learned potential PET-MAD began 18 scans and 40 guesses with the bonds half made, and refined the lowest, which it also tried at 24 other places. Another learned potential climbed from 32 copies of the lowest tops. DFT tried 4 of the lowest paths, and a lower one may exist. Moves between sites and conformers are taken to be faster than the step. One calculator jumped between all these structures, which is the likely cause of any warning on its trajectory's energy.", "known_errors": ["Against 15 barriers of small molecules on Ru, Rh, Ir and NiAl, derived from measurements (three are those of functionals that match molecular beams, one of them RPBE), the mean absolute error was 0.41 eV (46% of the mean size) in rev-vdW-DF2, 0.50 (55%) in r²SCAN+rVV10, 0.35 (39%) in optB88-vdW and 0.16 (18%) in RPBE. On average rev-vdW-DF2 put the 7 from the gas 0.56 eV (77%) too low, the 5 splittings on the surface 0.29 eV (31%) too low and the 3 recombinations 0.28 eV (22%) too high. In rev-vdW-DF2, 29 differences between them of over 0.2 eV (0.87 on average) were 58% off, and 86% had the right sign. So rev-vdW-DF2 missed our pass mark (0.2 eV and 25%, with differences under 50% off and 85% right in sign). RPBE met it. Trends between faces are barely tested. No measured case had a halogen, a precursor or a large ligand, or was on Mo or a silicide.", "A random 162 steps were searched again on PET-MAD alone, about three times as hard and from another seed. In rev-vdW-DF2 its top was over 0.1 eV lower (about 14% of a typical barrier) in 24, and that much higher in 11. Only 10 of the lower ones were converged saddles that lead to the products, and those were at most 0.5 eV lower.", "As a test of the program alone, VASP made r²SCAN+rVV10 single points on the same structures for 1099 steps of smaller fragments without spin. Its barriers differed from our DFT code's by a mean 0.004 eV (0.6% of their mean size), and by at most 0.03."], "outcome": "The top is a saddle that was converged on DFT's forces, with a negative curvature along its mode. DFT relaxations from its two sides gave the structures before and after it. Those could stop at 0.05 eV/Å, so either may be a shelf and no true minimum.", "top_above_the_reactants_eV": {"rev-vdW-DF2": 0.19, "r²SCAN+rVV10": 0.23, "optB88-vdW": 0.35, "RPBE": 0.33, "range": "0.16 eV, 58% of their mean size (0.16 eV without RPBE)"}, "top_above_the_free_molecule_eV": {"rev-vdW-DF2": -2.22, "r²SCAN+rVV10": -2.21, "optB88-vdW": -1.87, "RPBE": -0.61, "range": "1.61 eV, 93% of their mean size (0.35 eV without RPBE)", "signs": "agree"}, "rates": {"about": "By transition-state theory, at kT/h over the highest in free energy of the top and the two sides, with no tunnelling, diffusion or count of equivalent paths. Where two fragments meet, a constant is per site, and is to be multiplied by both coverages. The adsorbate's atoms vibrate harmonically on a rigid slab, with imaginary modes and those under 50 cm⁻¹ raised to that, which understates the entropy of what is loosely bound.", "°C": [200, 300, 400], "forward": {"rev-vdW-DF2_zero_point_change_to_the_top_eV": -0.07, "rev-vdW-DF2_prefactor_over_the_top_at_300_°C_per_s": "3.6e+12", "log10_rate_constant_per_s": {"rev-vdW-DF2": [11.2, 11.5, 11.7], "r²SCAN+rVV10": [10.8, 11.2, 11.4], "optB88-vdW": [9.5, 10.0, 10.4], "RPBE": [9.8, 10.3, 10.6], "range": [1.7, 1.5, 1.3], "range_without_RPBE": [1.7, 1.5, 1.3]}}, "backward": {"rev-vdW-DF2_zero_point_change_to_the_top_eV": -0.05, "rev-vdW-DF2_prefactor_over_the_top_at_300_°C_per_s": "1.1e+13", "log10_rate_constant_per_s": {"rev-vdW-DF2": [5.2, 6.6, 7.6], "r²SCAN+rVV10": [3.6, 5.3, 6.5], "optB88-vdW": [4.7, 6.2, 7.2], "RPBE": [4.6, 6.1, 7.1], "range": [1.6, 1.3, 1.1], "range_without_RPBE": [1.6, 1.3, 1.1]}}, "from_the_gas": {"about": "Of an ideal gas that is trapped at every collision, and then either leaves or takes this step, on 15 sites a nm².", "collisions_per_site_and_s_at_10_Pa": [8400.0, 7600.0, 7000.0], "log10_chance_per_collision": {"rev-vdW-DF2": [0.0, 0.0, 0.0], "r²SCAN+rVV10": [0.0, 0.0, 0.0], "optB88-vdW": [0.0, 0.0, 0.0], "RPBE": [-0.5, -1.5, -2.3], "range": [0.5, 1.5, 2.3], "range_without_RPBE": [0.0, 0.0, 0.0]}}}, "in_rev-vdW-DF2": {"apart": {"Si3H8*": "Si to 1 Si and 2 Ti (×2); H to 1 Ti (×3); Si to 1 Ti", "SiH3SiH2*": "Si to 1 Si and 2 Ti (×2); H to 1 Ti (×2)", "SiH3*": "Si to 1 Si and 2 Ti; H to 1 Ti (×2)"}, "along_the_path": {"before": {"eV_against_the_top_on_the_structures_mesh": -0.19, "parting_Si5–Si8_Å": 2.43, "bonded": "Si to 1 Si and 2 Ti (×3); H to 1 Ti (×4)"}, "top": {"eV_against_the_top_on_the_structures_mesh": 0.0, "parting_Si5–Si8_Å": 2.68, "bonded": "Si to 1 Si and 2 Ti (×2); H to 1 Ti (×4); Si to 1 Si and 3 Ti"}, "after": {"eV_against_the_top_on_the_structures_mesh": -0.47, "parting_Si5–Si8_Å": 3.59, "bonded": "Si to 1 Si and 2 Ti (×3); H to 1 Ti (×4)"}}, "at_the_top": {"bonds_to_the_slab_Å": {"Si1–Ti(s)": [2.68, 2.7], "Si1–Si(s)": [2.84], "H4–Ti(s)": [1.89], "Si5–Ti(s)": [2.52, 2.63], "Si5–Si(s)": [2.69], "H7–Ti(s)": [1.84], "Si8–Si(s)": [2.61], "Si8–Ti(s)": [2.62, 2.9, 3.12], "H9–Ti(s)": [1.86], "H11–Ti(s)": [1.96]}, "own_bonds_Å": {"Si1–H2": 1.51, "Si1–H3": 1.51, "Si1–H4": 1.61, "Si1–Si5": 2.68, "Si5–H6": 1.5, "Si5–H7": 1.67, "Si5–Si8": 2.68, "Si8–H9": 1.63, "Si8–H10": 1.51, "Si8–H11": 1.61}, "bader_charge_e": -1.22, "bader_charges_e": {"Si1": 1.52, "Si5": 0.81, "Si8": 1.43}, "work_function_eV": {"clean": 4.59, "with_it": 4.78}, "d_band_centre_of_the_bonded_atoms_when_clean_eV": 1.04, "largest_move_of_a_slab_atom_Å": 0.26, "wavenumbers_cm-1": "115i 83 116 170 182 225 239 259 306 425 445 462 479 527 546 565 588 649 673 774 902 1170 1269 1282 1312 1405 1409 1505 1513 2033 2042 2044 2085", "structure_Å": "Si1 0.00 0.00 1.63; H2 0.42 1.02 2.66; H3 -0.27 -1.25 2.42; H4 -1.54 0.47 1.48; Si5 2.67 -0.18 1.48; H6 2.58 -0.61 2.92; H7 4.30 -0.54 1.47; Si8 3.68 2.31 1.42; H9 5.14 2.95 1.09; H10 4.02 2.29 2.89; H11 2.60 3.50 1.54; Ti(s) 1.24 -0.41 -0.71; Ti(s) -1.60 0.86 -0.37; Si(s) 0.52 2.21 -0.08; Ti(s) 4.43 -0.16 -0.33; Si(s) 2.80 -2.39 -0.04; Si(s) 2.70 1.67 -0.91; Ti(s) 5.01 2.86 -0.76; Ti(s) 2.20 4.15 -0.26"}}, "doubts": ["Some of these results are doubtful; see the notes after them."], "notes_on_the_results": {"doubts": ["On PET-MAD the molecule broke as it landed in 12 of 112 tries, so it probably also has a faster way to split than this one."]}, "run_times": ["a search for a fragment's poses with the learned potential PET-MAD (75 atoms): 901 s on 16 vCPUs (AMD EPYC).", "a search for a step's saddles with the learned potential PET-MAD (75 atoms): 525 s on 16 vCPUs (Intel Xeon).", "rev-vdW-DF2 search for a saddle and its ends in our DFT code, with the learned potential PET-MAD choosing the steps, 2 runs (75 atoms): 318 to 863 s each on 16 vCPUs (Intel Xeon).", "rev-vdW-DF2 relaxation of a slab in our DFT code (64 atoms): 52 s on 16 vCPUs (Intel Xeon).", "rev-vdW-DF2 single point on a slab in our DFT code, with a search for lower electronic states, 3 runs (64 to 75 atoms): 60 to 592 s each on 16 vCPUs (AMD EPYC, Intel Xeon).", "r²SCAN+rVV10 single point on a slab in our DFT code, with a search for lower electronic states, 2 runs (64 to 75 atoms): 91 to 346 s each on 16 vCPUs (AMD EPYC, Intel Xeon).", "optB88-vdW single point on a slab in our DFT code, with a search for lower electronic states, 2 runs (64 to 75 atoms): 27 to 72 s each on 16 vCPUs (AMD EPYC, Intel Xeon).", "RPBE single point on a slab in our DFT code, with a search for lower electronic states, 2 runs (64 to 75 atoms): 32 to 85 s each on 16 vCPUs (Intel Xeon).", "searches for saddles and their ends with a learned potential, and not DFT (75 atoms): 27 s on one shared H100.", "rev-vdW-DF2 force constants of an adsorbate by finite differences in our DFT code, 2 runs (75 atoms): 890 to 966 s each on 16 vCPUs (Intel Xeon)."]}